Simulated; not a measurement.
{"formula": "Zr3WN6", "space_group": "Cmc2_1", "property": "phonon spectrum", "method": {"name": "harmonic phonons by finite displacements in r²SCAN", "program": "The DFT code for the forces and phonopy 4.13 for the interpolation, with our own scripts for the force constants and sums", "known_error": "In our tests of r²SCAN on insulators without moments, the highest optical frequency at Γ, without any longitudinal shift, was typically 1.3% from the measured one (91 crystals) and the entropy at 298 K 1.2% (62), with nine in ten within about 6 and 4%, but one soft polar mode was 30% too low."}, "notes": ["The force constants are from frozen waves at 6 distinct wavevectors, on a superlattice that is at least 10 Å across.", "The LO–TO splitting is from Born charges and ε∞ found by perturbation theory with r²SCAN.", "The optical frequencies at Γ are without the shift of the longitudinal modes.", "The sums over the modes are given whether or not the crystal survives to each temperature, and leave out anharmonicity and thermal expansion.", "An instability between the calculated wavevectors could be missed, as could a weak one to a uniform strain.", "The Debye temperature is that of a Debye spectrum with the same mean frequency, and can lie far from the usual one, which rests on the sound waves.", "The dispersion's lines are in the reciprocal axes of the conventional cell, and run from Γ up to the wave that doubles the primitive cell. A point with * is interpolated, which is least sure for the lowest branches, and can make a real mode imaginary. At ζ = 0 the longitudinal modes have their shift for that direction.", "Wavevectors q are in the reciprocal axes of the conventional cell. After ≡ comes the shortest equivalent one.", "The values leave out spin–orbit coupling.", "The remaining notes are on the crystal's structure and ground state.", "The gap in r²SCAN is typically 20 to 30% too narrow, by our tests."], "values": {"has_imaginary_modes": false, "highest_frequency_cm-1": 947, "optical_frequencies_at_gamma_cm-1": [88, 122, 130, 134, 138, 139, 140, 167, 170, 172, 174, 179, 184, 188, 199, 204, 212, 238, 264, 276, 280, 293, 295, 301, 339, 340, 356, 377, 382, 390, 406, 411, 423, 427, 430, 437, 449, 466, 481, 483, 501, 505, 525, 548, 598, 605, 678, 693, 697, 723, 757, 780, 789, 807, 836, 931, 943], "highest_longitudinal_frequency_at_gamma_cm-1": 946, "frequencies_at_zone_boundary_cm-1": {"q = (1/2, 1/2, 0)": [63, 78, 84, 89, 121, 124, 137, 148, 148, 152, 159, 162, 166, 177, 182, 188, 188, 190, 214, 221, 248, 255, 258, 265, 282, 302, 318, 334, 348, 371, 385, 386, 388, 406, 410, 423, 445, 447, 453, 453, 478, 481, 492, 507, 514, 552, 556, 570, 605, 682, 696, 705, 743, 762, 771, 792, 842, 853, 939, 939], "q = (1, 0, 0) ≡ (0, 1, 0)": [78, 78, 95, 103, 109, 113, 121, 125, 128, 153, 164, 164, 170, 178, 178, 184, 198, 206, 226, 236, 241, 241, 263, 264, 268, 289, 289, 310, 339, 357, 361, 384, 403, 407, 433, 443, 455, 456, 457, 458, 468, 479, 494, 496, 533, 539, 542, 571, 595, 684, 700, 723, 730, 750, 807, 810, 820, 840, 933, 947], "q = (0, 0, 1/2)": [81, 81, 82, 82, 124, 124, 136, 136, 142, 142, 162, 162, 179, 179, 188, 188, 204, 204, 228, 228, 235, 235, 278, 278, 284, 284, 328, 328, 331, 331, 390, 390, 394, 394, 409, 409, 446, 446, 463, 463, 470, 470, 524, 524, 534, 534, 610, 610, 648, 648, 667, 667, 766, 766, 803, 803, 819, 819, 939, 939], "q = (1, 0, 1/2)": [95, 95, 120, 120, 121, 121, 144, 144, 147, 147, 162, 162, 170, 170, 172, 172, 209, 209, 226, 226, 230, 230, 267, 267, 280, 280, 327, 327, 341, 341, 391, 391, 404, 404, 428, 428, 438, 438, 475, 475, 477, 477, 514, 514, 526, 526, 588, 588, 648, 648, 685, 685, 740, 740, 814, 814, 823, 823, 941, 941], "q = (1/2, 1/2, 1/2)": [98, 98, 114, 114, 133, 133, 139, 139, 149, 149, 156, 156, 171, 171, 181, 181, 206, 206, 213, 213, 248, 248, 261, 261, 295, 295, 329, 329, 354, 354, 380, 380, 404, 404, 416, 416, 440, 440, 459, 459, 479, 479, 508, 508, 533, 533, 612, 612, 635, 635, 690, 690, 753, 753, 788, 788, 834, 834, 940, 940]}, "dispersion_cm-1": {"(ζ, 0, 0)": {"ζ = 0": [0, 0, 0, 88, 122, 134, 134, 138, 139, 143, 167, 170, 172, 174, 184, 188, 190, 199, 204, 212, 238, 264, 276, 280, 293, 296, 301, 339, 340, 377, 382, 389, 406, 411, 417, 423, 430, 434, 437, 466, 481, 483, 491, 505, 525, 548, 550, 605, 613, 678, 693, 697, 723, 757, 780, 789, 836, 872, 931, 943], "ζ = 1/2*": [54, 59, 100, 104, 114, 120, 126, 147, 150, 153, 157, 170, 174, 176, 178, 180, 195, 201, 205, 221, 240, 257, 263, 265, 282, 290, 319, 337, 352, 365, 382, 385, 403, 407, 409, 431, 440, 443, 446, 465, 473, 483, 485, 505, 534, 544, 552, 580, 596, 682, 690, 715, 735, 760, 776, 792, 835, 861, 938, 939], "ζ = 1": [78, 78, 95, 103, 109, 113, 121, 125, 128, 153, 164, 164, 170, 178, 178, 184, 198, 206, 226, 236, 241, 241, 263, 264, 268, 289, 289, 310, 339, 357, 361, 384, 403, 407, 433, 443, 455, 456, 457, 458, 468, 479, 494, 496, 533, 539, 542, 571, 595, 684, 700, 723, 730, 750, 807, 810, 820, 840, 933, 947]}, "(0, ζ, 0)": {"ζ = 0": [0, 0, 0, 88, 122, 130, 134, 138, 139, 140, 167, 170, 172, 174, 179, 185, 188, 204, 212, 213, 238, 264, 276, 280, 293, 295, 301, 339, 340, 356, 382, 390, 403, 411, 423, 427, 430, 436, 449, 466, 481, 483, 485, 501, 505, 531, 556, 598, 620, 678, 694, 697, 723, 780, 788, 807, 830, 836, 931, 946], "ζ = 1/2*": [42, 47, 93, 94, 116, 124, 124, 127, 135, 139, 167, 169, 170, 176, 179, 186, 194, 206, 215, 225, 238, 247, 276, 278, 284, 291, 294, 316, 349, 350, 377, 390, 394, 398, 434, 434, 440, 450, 452, 465, 471, 481, 486, 504, 517, 533, 552, 586, 606, 683, 696, 709, 726, 761, 802, 809, 825, 838, 932, 947], "ζ = 1": [78, 78, 95, 103, 109, 113, 121, 125, 128, 153, 164, 164, 170, 178, 178, 184, 198, 206, 226, 236, 241, 241, 263, 264, 268, 289, 289, 310, 339, 357, 361, 384, 403, 407, 433, 443, 455, 456, 457, 458, 468, 479, 494, 496, 533, 539, 542, 571, 595, 684, 700, 723, 730, 750, 807, 810, 820, 840, 933, 947]}, "(0, 0, ζ)": {"ζ = 0": [0, 0, 0, 88, 122, 130, 138, 138, 139, 140, 167, 170, 174, 177, 179, 184, 192, 199, 204, 213, 238, 264, 276, 280, 293, 295, 305, 339, 356, 357, 377, 383, 390, 406, 411, 427, 430, 437, 449, 466, 475, 483, 483, 501, 525, 548, 580, 598, 605, 679, 693, 723, 757, 779, 789, 807, 814, 836, 931, 943], "ζ = 1/4*": [40, 45, 92, 107, 113, 130, 131, 139, 143, 144, 149, 161, 176, 177, 180, 184, 205, 206, 213, 218, 236, 258, 277, 280, 284, 294, 308, 331, 347, 361, 366, 393, 401, 403, 405, 422, 429, 438, 464, 466, 468, 499, 500, 500, 517, 550, 593, 600, 605, 671, 687, 704, 759, 774, 793, 810, 810, 830, 935, 942], "ζ = 1/2": [81, 81, 82, 82, 124, 124, 136, 136, 142, 142, 162, 162, 179, 179, 188, 188, 204, 204, 228, 228, 235, 235, 278, 278, 284, 284, 328, 328, 331, 331, 390, 390, 394, 394, 409, 409, 446, 446, 463, 463, 470, 470, 524, 524, 534, 534, 610, 610, 648, 648, 667, 667, 766, 766, 803, 803, 819, 819, 939, 939]}}, "density_of_states": {"bin_width_cm-1": 50, "percent_of_modes": [0, 4, 11, 12, 8, 8, 5, 7, 9, 8, 5, 4, 2, 3, 3, 4, 4, 0, 3]}, "mean_frequency_cm-1": 395, "mean_frequency_by_element_cm-1": {"Zr": 201, "W": 202, "N": 524}, "debye_temperature_of_the_mean_frequency_K": 758, "widest_gap_cm-1": 59, "branch_groups": [{"branches": 58, "range_cm-1": [0, 872], "kinetic_energy_percent": {"N": 59, "Zr": 31, "W": 10}}, {"branches": 2, "range_cm-1": [931, 947], "kinetic_energy_percent": {"N": 99}}], "zero_point_energy_meV_per_atom": 73.5, "vibrational_free_energy_meV_per_atom": {"50 K": 73, "100 K": 72, "200 K": 64, "298 K": 49, "600 K": -32, "1000 K": -194}, "vibrational_entropy_J_per_K_mol_atoms": {"50 K": 1.0, "100 K": 4.2, "200 K": 11.6, "298 K": 18.1, "600 K": 32.6, "1000 K": 44.6}, "isochoric_heat_capacity_J_per_K_mol_atoms": {"50 K": 2.5, "100 K": 7.3, "200 K": 14.2, "298 K": 18.2, "600 K": 22.7, "1000 K": 24.1}, "isochoric_specific_heat_at_298_K_J_per_g_K": 0.336, "mean_on_site_force_constant_N_per_m": {"Zr": 265, "W": 807, "N": 261}, "rms_displacement_along_one_axis_at_298_K_Å": {"Zr": 0.061, "W": 0.054, "N": 0.073}, "rms_displacement_along_one_axis_at_0_K_Å": {"Zr": 0.033, "W": 0.026, "N": 0.053}, "rms_displacement_by_axis_at_298_K_Å": {"Zr": {"a": 0.059, "b": 0.064, "c": 0.059}, "W": {"a": 0.058, "b": 0.053, "c": 0.049}, "N": {"a": 0.072, "b": 0.075, "c": 0.071}}}, "structure": {"cell": {"a": 8.592, "b": 10.934, "c": 5.321}, "sites": [["Zr", "4a", 0, 0.0951, 0], ["Zr", "8b", 0.1953, 0.4041, 0.0538], ["W", "4a", 0, 0.299, 0.5816], ["N", "4a", 0, 0.2875, 0.2274], ["N", "4a", 0, 0.4568, 0.7186], ["N", "8b", 0.1616, 0.019, 0.2777], ["N", "8b", 0.1631, 0.2299, 0.7531]], "relaxed_in": "r²SCAN", "starting_structure": "a calculated one from the Alexandria database"}, "ground_state": {"method": "r²SCAN", "program": "dft", "energy_above_hull_meV_per_atom": 0, "magnetic_order": "none"}, "notes_on_the_results": {"notes": ["The zone's boundary is listed only where a wave doubles the cell. The softest mode there has 42% of its kinetic energy on W, 40% on Zr and 17% on N, and moves the atoms mostly along c. N moves furthest."]}, "run_times": {"this_property": ["r²SCAN single point (20 atoms, 128 k-points): 38 s on 4 vCPUs (AMD EPYC).", "r²SCAN single point, 145 runs: from 16 s (20 atoms, 128 k-points) to 61 s (40 atoms, 64 k-points) on 16 vCPUs, summing to 93 min.", "r²SCAN DFPT permittivity and Born charges with their ground state (20 atoms, 75 k-points, further k-points of its own for the field's response): 26 s on 16 vCPUs (AMD EPYC).", "phonopy, phonon spectrum and thermal properties from given force constants (20 atoms): 5 s on 4 vCPUs (Intel Xeon).", "phonopy, phonon density of states from given force constants (20 atoms): 2 s on 4 vCPUs (Intel Xeon).", "phonopy, phonon dispersion from given force constants (20 atoms): 2 s on 4 vCPUs (Intel Xeon).", "Together these used 25 vCPU-hours."]}}